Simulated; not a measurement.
{"formula": "CaRh4Sb12", "space_group": "Im-3", "property": "electric field gradients and quadrupole couplings", "method": {"name": "r²SCAN", "program": "dft", "known_error": "In our tests on 74 crystals, 83 quadrupole couplings of various elements lay typically 10% from the measured ones, and within 25% four times in five, though small ones can be far off."}, "notes": ["The gradients are for atoms at rest. Vzz is the tensor's principal value of largest size. A coupling is the size of eQVzz/h, for the isotope's tabulated quadrupole moment Q (Stone, IAEA, INDC(NDS)-0833, 2021).", "Spin–orbit coupling is left out, which can move the gradients at and beside Sb. In our tests it moved some heavy elements' by next to nothing, and Bi's in Bi₂Se₃ by over half."], "caution": "Some of these results are doubtful; see the notes after them.", "structure": {"cell": {"a": 9.382}, "sites": [["Ca", "2a", 0, 0, 0], ["Rh", "8c", 0.25, 0.25, 0.25], ["Sb", "24g", 0, 0.155, 0.3386]], "relaxed_in": "r²SCAN", "starting_structure": "a calculated one from the Alexandria database"}, "values": {"sites": {"Ca": {"Vzz_1e21_V_per_m2": 0.0}, "Rh": {"Vzz_1e21_V_per_m2": -0.96, "asymmetry": 0.0}, "Sb": {"Vzz_1e21_V_per_m2": -13.8, "asymmetry": 0.41, "Vzz_axis": "along ⟨100⟩", "isotope": "121Sb", "quadrupole_coupling_size_MHz": 182, "highest_NQR_line_MHz": 52.8}}}, "ground_state": {"method": "r²SCAN", "program": "dft", "energy_above_hull_meV_per_atom": 53, "magnetic_order": "none"}, "notes_on_the_results": {"notes": ["By Löwdin's projections, Sb's p orbital along the axis of Vzz holds 1.17 electrons, and the two across it 1.05 each on average. These counts move charge from anions to cations, so they compare only between sites with like neighbours, and to about 0.03 electron. In our tests an imbalance of under 0.2 electron followed the gradient poorly.", "At Rh, a coarser mesh of k-points may change the gradient by up to a quarter, or by 0.04 × 10²¹ V/m² where it is small."]}, "run_times": {"this_property": ["r²SCAN single point with electric field gradients (17 atoms, 8×8×8 k-mesh): 16 s on 16 vCPUs (Intel Xeon).", "r²SCAN single point with electric field gradients (17 atoms, 6×6×6 k-mesh): 45 s on 4 vCPUs (Intel Xeon).", "r²SCAN single point (17 atoms, 6×6×6 k-mesh): 68 s on 4 vCPUs (Intel Xeon).", "Together these used 12 vCPU-minutes."]}}